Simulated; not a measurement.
{"step": "SiF* → F* + Si*", "face": "MnP-type RhSi(011)", "about": "Part of a network of reactions for the thermal atomic layer deposition of RhSi on itself. The slab was cut from the crystal at rev-vdW-DF2's lattice (a = 5.570, b = 3.107, c = 6.393 Å), and is 7.0 Å thick, with its lowest 50% of atoms held and Si outermost. In rev-vdW-DF2 it had the lowest surface energy of 38 endings of 9 low-index faces that aren't polar, each in its smallest cell, at chemical potentials midway between those of the film's equilibria with its two neighbouring solids. In rev-vdW-DF2's tests of this slab with Cl, CO and an adatom, a finer k-mesh than the energies' moved an energy of adsorption by up to 0.02 eV (1.2%), and more held layers by 0.05 eV (3.8%), where the percentages are of those energies' mean size. The film is taken to be this form of the crystal, though it may grow in another, or be amorphous.", "method": "Plane-wave PAW DFT in our DFT code. rev-vdW-DF2 made the structures and vibrations, from starts that learned potentials proposed, and r²SCAN+rVV10, optB88-vdW and RPBE are single points on those structures. optB88-vdW is close kin to rev-vdW-DF2, so their agreement shows little, and RPBE has no dispersion, so it binds large fragments too weakly. A star marks what is adsorbed. Each fragment is alone in its cell on a clean face, where a film that grows is crowded and rough. Energies are electronic, with no zero-point energy unless they say so. The slab is Rh48Si48, with its lowest 48 atoms held, in a cell of 1.58 nm² by 22.5 Å, with a dipole correction. Its k-mesh is 2×2 shifted for structures and 2×2 shifted for energies, which are extrapolated from a Gaussian smearing of 0.2 eV. Each energy had a search for lower electronic states. rev-vdW-DF2's also tested for a magnet, and the other methods have spin only where it found one. Wavenumbers are with the slab held still, so by the reduced mass the stretch of a bond to one of its atoms is too low, by up to about half where that atom is much the lighter. Reactants and products are each at their lowest found, and apart, from runs that aren't among those timed here. Atoms count as bonded within 1.22 times the sum of their covalent radii plus 0.1 Å, and hollows of different stacking aren't told apart.", "search": "The learned potential PET-MAD began 18 scans and 40 guesses with the bonds half made, and refined the lowest, which it also tried at 24 other places. Another learned potential climbed from 32 copies of the lowest tops. DFT tried 3 of the lowest paths, and a lower one may exist. Moves between sites and conformers are taken to be faster than the step. One calculator jumped between all these structures, which is the likely cause of any warning on its trajectory's energy.", "known_errors": ["Against 15 barriers of small molecules on Ru, Rh, Ir and NiAl, derived from measurements (three are those of functionals that match molecular beams, one of them RPBE), the mean absolute error was 0.41 eV (46% of the mean size) in rev-vdW-DF2, 0.50 (55%) in r²SCAN+rVV10, 0.35 (39%) in optB88-vdW and 0.16 (18%) in RPBE. On average rev-vdW-DF2 put the 7 from the gas 0.56 eV (77%) too low, the 5 splittings on the surface 0.29 eV (31%) too low and the 3 recombinations 0.28 eV (22%) too high. In rev-vdW-DF2, 29 differences between them of over 0.2 eV (0.87 on average) were 58% off, and 86% had the right sign. So rev-vdW-DF2 missed our pass mark (0.2 eV and 25%, with differences under 50% off and 85% right in sign). RPBE met it. Trends between faces are barely tested. No measured case had a halogen, a precursor or a large ligand, or was on Mo or a silicide.", "A random 162 steps were searched again on PET-MAD alone, about three times as hard and from another seed. In rev-vdW-DF2 its top was over 0.1 eV lower (about 14% of a typical barrier) in 24, and that much higher in 11. Only 10 of the lower ones were converged saddles that lead to the products, and those were at most 0.5 eV lower.", "As a test of the program alone, VASP made r²SCAN+rVV10 single points on the same structures for 1099 steps of smaller fragments without spin. Its barriers differed from our DFT code's by a mean 0.004 eV (0.6% of their mean size), and by at most 0.03."], "outcome": "The top is a saddle that was converged on DFT's forces, with a negative curvature along its mode. DFT relaxations from its two sides gave the structures before and after it. Those could stop at 0.05 eV/Å, so either may be a shelf and no true minimum.", "top_above_the_reactants_eV": {"rev-vdW-DF2": 0.62, "r²SCAN+rVV10": 0.78, "optB88-vdW": 0.56, "RPBE": 0.84, "range": "0.28 eV, 40% of their mean size (0.22 eV without RPBE)"}, "reaction_energy_eV": {"rev-vdW-DF2": -0.32, "r²SCAN+rVV10": -0.34, "optB88-vdW": -0.36, "RPBE": -0.29, "range": "0.07 eV, 21% of their mean size (0.04 eV without RPBE)", "signs": "agree"}, "rates": {"about": "By transition-state theory, at kT/h over the highest in free energy of the top and the two sides, with no tunnelling, diffusion or count of equivalent paths. Where two fragments meet, a constant is per site, and is to be multiplied by both coverages. The adsorbate's atoms vibrate harmonically on a rigid slab, with imaginary modes and those under 50 cm⁻¹ raised to that, which understates the entropy of what is loosely bound.", "°C": [200, 300, 400], "forward": {"rev-vdW-DF2_zero_point_change_to_the_top_eV": -0.02, "rev-vdW-DF2_prefactor_over_the_top_at_300_°C_per_s": "3.1e+12", "log10_rate_constant_per_s": {"rev-vdW-DF2": [6.1, 7.3, 8.1], "r²SCAN+rVV10": [4.4, 5.9, 6.9], "optB88-vdW": [6.7, 7.7, 8.5], "RPBE": [3.8, 5.3, 6.4], "range": [2.9, 2.4, 2.1], "range_without_RPBE": [2.3, 1.8, 1.6]}}, "backward": {"rev-vdW-DF2_zero_point_change_to_the_top_eV": -0.02, "rev-vdW-DF2_prefactor_over_the_top_at_300_°C_per_s": "4.8e+12", "log10_rate_constant_per_s": {"rev-vdW-DF2": [2.8, 4.5, 5.8], "r²SCAN+rVV10": [0.9, 3.0, 4.5], "optB88-vdW": [3.0, 4.7, 5.9], "RPBE": [0.8, 2.9, 4.4], "range": [2.2, 1.8, 1.5], "range_without_RPBE": [2.1, 1.7, 1.4]}}}, "in_rev-vdW-DF2": {"apart": {"SiF*": "Si to 3 Rh and 2 Si", "F*": "F to 1 Si", "Si*": "Si to 4 Rh and 2 Si"}, "along_the_path": {"before": {"eV_against_the_top_on_the_structures_mesh": -0.14, "parting_F1–Si2_Å": 1.62, "bonded": "Si to 2 Rh"}, "top": {"eV_against_the_top_on_the_structures_mesh": 0.0, "parting_F1–Si2_Å": 1.75, "bonded": "F to 1 Si; Si to 2 Rh"}, "after": {"eV_against_the_top_on_the_structures_mesh": -0.94, "parting_F1–Si2_Å": 4.25, "bonded": "F to 1 Si; Si to 3 Rh and 2 Si"}}, "at_the_top": {"bonds_to_the_slab_Å": {"F1–Si(s)": [2.2], "Si2–Rh(s)": [2.35, 2.37]}, "own_bonds_Å": {"F1–Si2": 1.75}, "bader_charge_e": 0.23, "bader_charges_e": {"F1": -0.88, "Si2": 1.11}, "work_function_eV": {"clean": 4.84, "with_it": 4.86}, "d_band_centre_of_the_bonded_atoms_when_clean_eV": -2.06, "largest_move_of_a_slab_atom_Å": 0.23, "wavenumbers_cm-1": "101i 104 152 216 273 527", "structure_Å": "F1 0.00 0.00 1.92; Si2 1.55 0.62 1.40; Si(s) -1.07 0.43 0.05; Rh(s) 0.91 1.66 -0.61; Rh(s) 2.92 -0.30 -0.31"}}, "run_times": ["a search for a fragment's poses with the learned potential PET-MAD (98 atoms): 159 s on 16 vCPUs (AMD EPYC).", "a search for a step's saddles with the learned potential PET-MAD (98 atoms): 435 s on 16 vCPUs (AMD EPYC).", "rev-vdW-DF2 search for a saddle and its ends in our DFT code, with the learned potential PET-MAD choosing the steps (98 atoms): 1,158 s on 16 vCPUs (Intel Xeon).", "rev-vdW-DF2 relaxation of a slab in our DFT code (96 atoms): 34 s on 16 vCPUs (AMD EPYC).", "rev-vdW-DF2 single point on a slab in our DFT code, with a search for lower electronic states, 3 runs (96 to 98 atoms): 20 to 224 s each on 16 vCPUs (AMD EPYC).", "r²SCAN+rVV10 single point on a slab in our DFT code, with a search for lower electronic states, 2 runs (96 to 98 atoms): 98 to 280 s each on 16 vCPUs (AMD EPYC, Intel Xeon).", "optB88-vdW single point on a slab in our DFT code, with a search for lower electronic states, 2 runs (96 to 98 atoms): 34 to 108 s each on 16 vCPUs (AMD EPYC, Intel Xeon).", "RPBE single point on a slab in our DFT code, with a search for lower electronic states, 2 runs (96 to 98 atoms): 19 to 20 s each on 16 vCPUs (AMD EPYC).", "searches for saddles and their ends with a learned potential, and not DFT (98 atoms): 27 s on one shared H100.", "rev-vdW-DF2 force constants of an adsorbate by finite differences in our DFT code (98 atoms): 296 s on 16 vCPUs (Intel Xeon)."]}